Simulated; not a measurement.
{"formula": "C18H24FeN14O6", "space_group": "R-3", "property": "refractive index and optical absorption", "method": {"name": "r²SCAN+rVV10 by independent particles, moved to HSE06's gap, without excitons, local fields, phonons or spin–orbit coupling", "program": "dft"}, "notes": ["The onsets rest on HSE06's gap, which is too narrow in such crystals, and leave out excitons, which lower a real edge and so take back much of that error, or reverse it. In our two tests, that gap lay 0.3 and 0.4 eV above the measured edge of absorption.", "Coordinates of k are in the reciprocal axes of the conventional cell."], "caution": "Some of these results are doubtful; see the notes after them.", "values": {"refractive_index_at_long_wavelengths": 1.71, "electronic_permittivity": 2.93, "refractive_index_at_589_nm": 1.74, "refractive_index_at_589_nm_by_polarisation": {"across c": 1.75, "along c": 1.72}, "birefringence_at_long_wavelengths": 0.023, "birefringence_at_589_nm": 0.029, "abbe_number": 28, "onset_of_direct_absorption_at_1_per_μm_eV": 3.16, "onset_above_band_gap_eV": 0.02, "onset_of_direct_absorption_at_10_per_μm_eV": 4.49, "direct_absorption_at_589_nm_per_μm": 0, "efficiency_of_an_ideal_solar_cell_0.5_μm_thick_by_direct_absorption_percent": 0.7}, "structure": {"cell": {"a": 12.077, "c": 13.932}, "sites": [["Fe", "3a", 0, 0, 0], ["C", "18f", 0.0047, 0.1623, 0.17], ["C", "18f", 0.0455, 0.4267, 0.8584], ["C", "18f", 0.06, 0.5041, 0.7135], ["O", "18f", 0.0484, 0.9291, 0.3937], ["N", "6c", 0, 0, 0.3936], ["N", "18f", 0.0228, 0.5756, 0.2205], ["N", "18f", 0.045, 0.1537, 0.079], ["H", "18f", -0.0005, 0.3728, 0.922], ["H", "18f", 0.0312, 0.5182, 0.6436], ["H", "18f", 0.0531, 0.9212, 0.7869], ["H", "18f", 0.0361, 0.8223, 0.5639]], "relaxed_in": "r²SCAN+rVV10", "starting_structure": "a measured one from the Crystallography Open Database"}, "ground_state": {"method": "r²SCAN+rVV10", "program": "dft", "energy_above_hull_meV_per_atom": 291, "magnetic_order": "none"}, "notes_on_the_results": {"notes": ["The shift to HSE06's gap, of 1.57 eV, is probably set by d or f levels. It would then be false for the other transitions, and this spectrum far from the real one.", "Every transition is moved up by 1.57 eV, which makes the least direct gap 3.16 eV, as in HSE06. That is also its band gap, to within 0.02 eV.", "The transition across r²SCAN+rVV10's least direct gap, at the zone-boundary point k = (0.5, 0, 0.5), is weak: its Kane energy 2|p|²/m is 0.03 eV, as a mean over polarisations (0.04 across c and 0.01 along c). That is summed over the 3 transitions within about 0.03 eV of the lowest. No transition at that point up to 3.0 eV higher has a mean Kane energy of 1 eV.", "The polarisations' onsets lie close together: their spread, from where one reaches 1 per μm to where all do, is 0.01 eV.", "Up to 10 eV, the mean ε₂, smoothed by 0.1 eV, has peaks of 1.8 at 5.0 eV, 3.1 at 6.7 eV, 4.5 at 7.3 eV and 2.5 at 9.4 eV.", "Sunlight (AM1.5G) offers 1.2 mA/cm² above the band gap of 3.14 eV, of which a film 500 nm thick on a mirror, with no reflection at its front, absorbs 0.3. With only the radiative loss of a perfect absorber with that gap, a film's efficiency would be 0.7%.", "If this gap lies between the filled and the empty d levels of Fe, HSE06 may overstate it, since in pyrite it sets such levels over 1 eV farther apart than GW does (Zhang and Jiang, 2021, Front. Chem. 9, 747972). The onsets would then be too high, and the index too low.", "The remaining notes are on the crystal's structure and ground state.", "Its volume ends 10% smaller than in the measured structure from which it began. The calculation leaves out thermal and zero-point expansion.", "An atom of Fe has a shortest bond of 1.99 Å, against 2.20 in the starting structure. So it may have ended in a lower spin state than the real crystal's, and then the structure, moments and gap aren't the real one's.", "In our tests on crystals of molecules, so narrow a gap in r²SCAN+rVV10 was typically 40 to 50% narrower than HSE06's."], "on_the_method": {"known_error": "In our test on pyrite, in which so large a shift was set by d levels, this method put the edge of absorption over 1 eV too high."}}, "run_times": {"this_property": ["HSE06 single point with band energies (63 atoms, 3×3×3 k-mesh, bands at 4 k-points): 1.7 min on 16 vCPUs (Intel Xeon).", "r²SCAN+rVV10 single point with independent-particle optics (63 atoms, 32 k-points, 260 bands, k·p interpolation between the k-points): 49 s on 16 vCPUs (AMD EPYC).", "r²SCAN+rVV10 single point with independent-particle optics (63 atoms, 32 k-points, 1 k-point for the optics, 86 empty bands): 17 s on 16 vCPUs (AMD EPYC).", "Together these used 45 vCPU-minutes."]}}